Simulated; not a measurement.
{"formula": "CeN", "space_group": "Fm-3m", "property": "relaxed structure and ground state", "method": {"name": "PBEsol", "program": "dft", "in_general": "The crystal is relaxed with density functional theory in a plane-wave PAW code, using PBEsol, a GGA functional, with spin. DFT starts from a learned potential's guess (PET-MAD or PET-OMat) where that lies near the starting structure, and from the starting structure too where the guess goes far. A few collinear magnetic orders are tried wherever a moment survives, and the relaxation keeps the starting symmetry unless such an order lowers it. All this is at 0 K, for perfectly ordered crystals, without zero-point energy, spin–orbit coupling, a Hubbard U or long-range dispersion forces."}, "notes": ["Ce's 4f electrons are in the valence. Functionals often place such levels poorly, and we haven't tested PBEsol on them."], "structure": {"cell": {"a": 4.989}, "sites": [["Ce", "4a", 0, 0, 0], ["N", "4b", 0.5, 0.5, 0.5]], "relaxed_in": "PBEsol", "starting_structure": "a measured one from the Crystallography Open Database", "before_relaxation": {"space_group": "Fm-3m", "cell": {"a": 5.011}, "sites": [["Ce", "4a", 0, 0, 0], ["N", "4b", 0.5, 0.5, 0.5]]}}, "values": {"volume_Å3_per_atom": 15.52, "density_g_per_cm3": 8.24, "formation_energy_eV_per_atom": -1.554, "band_gap_eV": 0.0, "magnetic_order": "none"}, "measured": ["Measured at an unlisted temperature: a = 5.011 Å (Wyckoff, Crystal Structures, volume 1, 1963; COD 9008612). The relaxed volume is 1.3% smaller."], "notes_on_the_results": {"notes": ["Relaxed CeN: space group Fm-3m, 2 atoms in the primitive cell, 15.52 Å³ per atom, 8.24 g/cm³", "Neighbours: Ce has 6 N at 2.49 Å and 12 Ce at 3.53 Å [CeN₆ octahedron]. N has 6 Ce at 2.49 Å.", "Formation energy: −1.554 eV per atom, from fcc Ce (space group Fm-3m) and N₂ molecules.", "Magnetism: no moments. No lower state came from starting with parallel or opposed spins.", "Band gap (PBEsol): none, so it is a metal. The density of states at the Fermi level, averaged over about 0.1 eV, is 1.29 per eV per atom."]}, "run_times": {"this_calculation": ["PBEsol single point, 7 runs: from 1 s (2 atoms, 7×7×7 k-mesh, spin-polarised) to 14 s (4 atoms, 864 k-points, spin-polarised, light settings) on 4 vCPUs (AMD EPYC), summing to 32 s.", "PBEsol relaxation, 2 runs (2 atoms): 4 s (14×14×14 k-mesh, 2 steps) and 6 s (19×19×19 k-mesh, 4 steps) on 4 vCPUs (AMD EPYC).", "PBEsol single point with band energies (2 atoms, 11×11×11 k-mesh, bands at 232 k-points): 2 s on 4 vCPUs (AMD EPYC).", "Together these used 2.9 vCPU-minutes."]}}